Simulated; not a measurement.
{"formula": "FeAsS", "space_group": "P2_1/c", "property": "point defect", "of": {"defect": "Fe vacancy"}, "method": {"name": "HSE06 supercell at one k-point, with the atoms held where r²SCAN left them after a search in PBEsol, and corrected for its size", "program": "VASP 6.6.1, with our DFT code for the band gap and the permittivities, and pydefect 0.10.1 for the correction"}, "notes": ["Charges from +2 to −4 were calculated, in a supercell of 72 atoms whose images lie 10.7 Å apart. There, at one mean-value k-point, away from Γ, VASP relaxed 17 defect structures with PBEsol, and then, with r²SCAN, the best at each charge that the defect held. A relaxation stops, often at its first step in the second functional, once it is predicted to gain under 4 meV more in the first or 8 meV in the second, and that gain is counted. One that runs out of steps may have up to 50 meV left. The size correction (after Kumagai and Oba) uses a static permittivity of 29 to 33 by axis.", "VASP then ran HSE06 on six of the defect's structures and on the perfect cell, with the atoms held. Those are the states that were stable in r²SCAN or might become so, and the hybrid hasn't tested any other charge. The valence-band top is the perfect cell's highest level, moved by r²SCAN's step from its k-point to the true top, and the gap of 1.3 eV is HSE06's by our DFT code.", "Each charge's spin was chosen at a k-point that splits degenerate levels, and in PBEsol unless another came close there, so a higher one may be the true one.", "HSE06 may make the gap of a non-magnetic compound of Fe far too wide, as it does pyrite's by over 1 eV, so levels may lie nearer one edge or both than is given."], "caution": "Some of these results are doubtful; see the notes after them.", "structure": {"cell": {"a": 5.697, "b": 5.643, "c": 5.714, "beta": 111.72}, "sites": [["Fe", "4e", 0.2126, 0.0087, 0.2038], ["As", "4e", 0.3527, 0.6304, 0.1288], ["S", "4e", 0.1523, 0.1304, 0.8225]], "relaxed_in": "r²SCAN", "starting_structure": "a measured one from the Crystallography Open Database"}, "values": {"host_band_gap_eV": 1.28}, "ground_state": {"method": "r²SCAN", "program": "our DFT code", "energy_above_hull_meV_per_atom": 5, "magnetic_order": "none"}, "notes_on_the_results": {"notes": ["A carrier is widely spread in the hybrid. In so small a cell its exchange with itself and the size correction then make its level too deep, so that isn't settled.", "A charge of −2 isn't counted, since its last carriers are probably the band's own, which only so small a cell holds near the defect.", "As the Fermi level rises through the gap, the defect's charge seems to go from +1 to 0, then −1, then −2. (+1/0) isn't settled, and came out 0.74 eV above the valence-band top and 0.54 eV below the conduction-band bottom. (0/−1) isn't settled, and came out 1.01 eV above the valence-band top and 0.28 eV below the conduction-band bottom. (−1/−2) isn't settled, and came out 1.24 eV above the valence-band top and 0.04 eV below the conduction-band bottom.", "Counting from the valence-band top, the study from r²SCAN's energies, in the same gap, has (+1/0) at 0.74 eV; (0/−1) at 0.89 eV.", "At a charge of 0, with two unpaired electrons, its 3 nearest S (at first 2.17 to 2.21 Å away) move by under 0.05 Å on average, and its 3 nearest As (at first 2.37 to 2.40 Å away) move about 0.05 Å outwards. At a charge of −1, with one unpaired electron, its 3 nearest S (at first 2.17 to 2.21 Å away) move by under 0.05 Å on average, and its 3 nearest As (at first 2.37 to 2.40 Å away) move about 0.05 Å outwards. At a charge of +1, with one unpaired electron, its 3 nearest S (at first 2.17 to 2.21 Å away) move about 0.05 Å outwards, and its 3 nearest As (at first 2.37 to 2.40 Å away) move about 0.1 Å outwards. At a charge of −2, with two unpaired electrons, its 3 nearest S (at first 2.17 to 2.21 Å away) move by under 0.05 Å on average, and its 3 nearest As (at first 2.37 to 2.40 Å away) move by under 0.05 Å on average.", "At a charge of 0, HSE06 leaves a force of 1.6 eV/Å, net of any in the perfect cell, on an atom, so that state might gain up to some tenths of an eV by relaxing. At a charge of −1 and −2 a carrier has a wide orbital, which in so small a cell gains up to 0.13 eV too much by exchange with itself, so it may be bound that much less.", "At a charge of +1, 0, −1 and −2 the host's own atoms have taken moments in the hybrid, which the runs without spin lack. That can make it far too stable, so these levels and energies can't be trusted. That near the conduction-band bottom, and at so high a charge, (−1/−2) may not lie in the gap at all, given the error of the correction for the cell's size.", "The study in r²SCAN has these doubts, which the hybrid hasn't tested. Two or more of the vacancy's holes can bond the anions around it in many ways, and the search began from few of those. In our tests on cations' vacancies a wider one lowered some states by over 1 eV, and changed the stable charges of 25 of 38, mostly by adding a positive one low in the gap. So at the charges that hold that many holes the energy may be too high, and a stable charge or a level may be missing or wrong.", "In r²SCAN another spin lay about as low at a charge of 0. The hybrid wasn't run with that spin, so such a charge may be more stable than it seems here.", "The remaining notes are on the crystal's structure and ground state.", "At its size, the gap in r²SCAN is typically 20 to 40% too narrow, by our tests, and can be under half the real one."], "on_the_method": {"known_error": "This sort of defect wasn't checked systematically, but donors' levels deeper than 0.1 eV were 0.3 eV from measured ones on average, and anion vacancies' 0.5 eV."}}, "run_times": {"this_property": ["Our DFT code, r²SCAN single point (12 atoms, 48 k-points): 8 s on 4 vCPUs (AMD EPYC).", "Our DFT code, HSE06 single point with band energies (12 atoms, 96 k-points, bands at 7 k-points): 3.3 min on 16 vCPUs (AMD EPYC).", "Our DFT code, HSE06 single point (12 atoms, 96 k-points): 1.8 min on 16 vCPUs (AMD EPYC).", "Our DFT code, r²SCAN single point with band energies (12 atoms, 5×5×5 k-mesh, bands at 4 k-points): 16 s on 4 vCPUs (AMD EPYC).", "Our DFT code, r²SCAN DFPT Γ-point phonons, permittivity and Born charges with their ground state (12 atoms, 150 k-points, further k-points of its own for the field's response): 57 s on 16 vCPUs (AMD EPYC).", "pydefect, finite-size charge corrections, 27 runs: 1 to 3 s each on 4 vCPUs (AMD EPYC), summing to 57 s.", "Its runs, timed or not, include those on the perfect crystal, and the semilocal search for the defect's structures."]}}